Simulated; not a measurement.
{"formula": "Y2Ru2Al", "space_group": "C2/c", "property": "Mössbauer parameters", "of": {"nucleus": "99Ru"}, "method": {"name": "r²SCAN", "program": "dft", "known_error": "In our tests its isomer shifts missed 11 measured ones by 0.06 mm/s on average, of a range of 1.9."}, "notes": ["The parameters are for atoms at rest. Velocities are for the γ ray of 89.4 keV. The coupling is eQVzz, for the excited level's tabulated quadrupole moment Q of +231 mb (Stone, IAEA, INDC(NDS)-0833, 2021).", "The isomer shift is against Ru metal, from the density at the nucleus by a straight line that is fitted to the measured shifts of 11 sites. Four of those are complex ions, which we calculated in salts of our own choice. We haven't compared this nucleus's calculated couplings with measured ones."], "structure": {"cell": {"a": 9.961, "b": 5.504, "c": 7.648, "beta": 105.01}, "sites": [["Y", "8f", 0.1449, 0.1465, 0.1442], ["Ru", "8f", 0.1389, 0.3483, 0.5144], ["Al", "4e", 0, 0.611, 0.25]], "relaxed_in": "r²SCAN", "starting_structure": "a calculated one from the Alexandria database"}, "values": {"sites": {"Ru": {"isomer_shift_mm_per_s": 0.09, "quadrupole_coupling_mm_per_s": -0.65, "Vzz_1e21_V_per_m2": -8.35, "asymmetry": 0.38, "Vzz_axis": "towards a neighbouring Ru"}}}, "ground_state": {"method": "r²SCAN", "program": "dft", "energy_above_hull_meV_per_atom": 6, "magnetic_order": "none"}, "notes_on_the_results": {"notes": ["By Löwdin's projections, Ru's d orbitals hold 7.59 electrons, and dxy + dx²−y² − (dxz + dyz)/2 − dz² is +0.21, with z along the axis of Vzz. These counts move charge from anions to cations, so they compare only between sites with like neighbours, and to about 0.03 electron. A positive imbalance makes Vzz more positive, but uneven p orbitals, which aren't counted, often outweigh it.", "The remaining notes are on the crystal's structure and ground state.", "The crystal lies 6 meV per atom above another structure of this formula, one from OQMD in space group Immm."]}, "run_times": {"this_property": ["r²SCAN single point with electric field gradients, 2 runs (10 atoms): 17 s (1,008 k-points) and 26 s (1,920 k-points) on 16 vCPUs (AMD EPYC).", "r²SCAN single point (10 atoms, 450 k-points): 13 s on 16 vCPUs (AMD EPYC).", "Together these used 15 vCPU-minutes."]}}